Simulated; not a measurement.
{"formula": "TaON", "space_group": "P2_1/c", "property": "point defect", "of": {"defect": "O vacancy"}, "method": {"name": "HSE06 supercell at one k-point, with the atoms relaxed from where r²SCAN left them after a search in PBEsol, and corrected for its size, with r²SCAN's changes of energy in a larger supercell of 192 atoms", "program": "VASP 6.6.1, with our DFT code for the band gap and the permittivities, and pydefect 0.10.1 for the correction", "known_error": "Seven anion vacancies' levels were 0.5 eV from measured ones on average; those tests had no larger supercell and no relaxation in the hybrid."}, "notes": ["Charges from +2 to 0 were calculated, in a supercell of 96 atoms whose images lie 10.4 Å apart. There, at one mean-value k-point, away from Γ, VASP relaxed five defect structures with PBEsol, and then, with r²SCAN, the best at each charge that the defect held. A relaxation stops, often at its first step in the second functional, once it is predicted to gain under 4 meV more in the first or 8 meV in the second, and that gain is counted. One that runs out of steps may have up to 50 meV left. The size correction (after Kumagai and Oba) uses a static permittivity of 19 to 33 by axis.", "In such a compound of Ta, HSE06's gap may be too wide as well as too narrow, and the levels' depths err with it.", "The remaining notes are on the crystal's structure and ground state.", "The gap in r²SCAN is typically 20 to 30% too narrow, by our tests."], "caution": "Some of these results are doubtful; see the notes after them.", "structure": {"cell": {"a": 4.972, "b": 5.035, "c": 5.186, "beta": 99.64}, "sites": [["Ta", "4e", 0.207, 0.0453, 0.2839], ["O", "4e", 0.4378, 0.1742, 0.653], ["N", "4e", 0.0557, 0.744, 0.5211]], "relaxed_in": "r²SCAN", "starting_structure": "a measured one from the Crystallography Open Database"}, "values": {"host_band_gap_eV": 3.15, "stable_charges": [2, 1, 0], "further_charges_may_be_stable": true, "transition_levels": [{"charges": "+2/+1", "above_valence_band_eV": 2.35, "below_conduction_band_eV": 0.8}, {"charges": "+1/0", "above_valence_band_eV": 2.68, "below_conduction_band_eV": 0.47}], "capture_of_a_carrier": {"charge_before": 1, "captures": "hole", "zero_phonon_line_eV": 2.35, "relaxation_energy_eV": 0.67, "mean_phonon_energy_meV": 53, "huang_rhys_factor": 12.8, "classical_barrier_to_nonradiative_capture_eV": 1.04, "emission_peak_if_radiative_eV": 1.67, "emission_width_at_300_K_eV": 0.51}}, "ground_state": {"method": "r²SCAN", "program": "our DFT code", "energy_above_hull_meV_per_atom": 0, "magnetic_order": "none"}, "notes_on_the_results": {"notes": ["VASP then relaxed the perfect cell and three of the defect's structures in HSE06, on the same lattice. The perfect cell's atoms moved by up to 0.01 Å, which gained 0.03 eV, and the defect's structures were given the same moves beforehand. The valence-band top is the perfect cell's highest level, moved by r²SCAN's step from its k-point to the true top. The gap of 3.15 eV is HSE06's by our DFT code on r²SCAN's structure, plus the 0.03 eV by which relaxing widened it at the cell's k-point. These values leave out spin–orbit coupling, which hardly changes the ground state's gap.", "With r²SCAN, VASP also relaxed the states that are stable or nearly so in a larger supercell, of 192 atoms whose images lie 13.1 Å apart, and corrected them likewise. That changed their energies by +0.01 eV at +2, 0.00 eV at +1 and +0.01 eV at 0. HSE06 wasn't run in that cell, and its energies at those charges are given the same changes.", "As the Fermi level rises through the gap, the defect's charge goes from +2 to +1, then 0. (+2/+1) lies 2.35 eV above the valence-band top and 0.80 eV below the conduction-band bottom. (+1/0) lies 2.68 eV above the valence-band top and 0.47 eV below the conduction-band bottom. No negative state was found to be stable in the gap.", "Counting from the valence-band top, the study from r²SCAN's energies, in HSE06's gap of 3.12 eV on r²SCAN's structure, has (+2/+1) at 2.23 eV; (+1/0) at 2.62 eV.", "At a charge of +2, its 3 nearest Ta (at first 2.01 to 2.16 Å away) move about 0.2 Å outwards. At a charge of +1, with one unpaired electron and 70% of the atoms' spin on three Ta, its 3 nearest Ta (at first 2.01 to 2.16 Å away) move about 0.1 Å outwards. At a charge of 0, its 3 nearest Ta (at first 2.01 to 2.16 Å away) move by under 0.05 Å on average.", "The defect's own relaxation in HSE06 gained 0.01 eV at +2, 0.01 eV at +1 and 0.01 eV at 0.", "At a charge of +1 the defect can capture a hole from the valence-band top, which frees 2.35 eV. The atoms then move, by 2.6 amu^½ Å in mass-weighted distance, and give 0.67 eV to phonons, so the emission peaks at 1.67 eV. Of that relaxation, 0.18 eV is the correction for the cell's size, mostly for the ions' polarisation beyond it. The motion and its forces are only those within the cell. By the forces that set off that motion, the phonons' mean energy is 53 meV, and so the Huang–Rhys factor is 13. That makes the band 0.44 eV wide at half its height in the cold, and 0.51 eV at 300 K. The two states' parabolas cross 1.0 eV up, which is the classical barrier to capture without light. Any error in HSE06's gap passes into these energies. Stiff modes rule the phonons' mean energy, so the Huang–Rhys factor is a lower bound. In our one test, HSE06 put the emission of C in GaN 0.6 eV too low.", "No run was made at a negative charge, since the search stops where PBEsol shows no level of the defect's own for more electrons, so such a state isn't ruled out.", "The study in r²SCAN has these doubts, which the hybrid hasn't tested. With the Fermi level at the valence-band top, N on O's site and a distant vacancy of N together cost 2.5 eV less, so there this vacancy may turn into such a pair.", "The remaining notes are on the crystal's structure and ground state.", "Only estimates put some other structures of this formula higher, so one may still be lower. They rest partly on a stored DFT result in ABINIT's r²SCAN, shifted by a fit to the scale of our DFT code's r²SCAN, and partly on a structure that a learned potential relaxed, and DFT didn't."]}, "run_times": {"this_property": ["Our DFT code, r²SCAN single point (12 atoms, 80 k-points): 8 s on 4 vCPUs (AMD EPYC).", "Our DFT code, HSE06 single point with band energies (12 atoms, 80 k-points, bands at 5 k-points): 49 s on 16 vCPUs (AMD EPYC).", "Our DFT code, r²SCAN single point with band energies (12 atoms, 160 k-points, bands at 4 k-points): 14 s on 4 vCPUs (AMD EPYC).", "Our DFT code, r²SCAN DFPT Γ-point phonons, permittivity and Born charges with their ground state (12 atoms, 120 k-points, further k-points of its own for the field's response): 18 s on 16 vCPUs (AMD EPYC).", "pydefect, finite-size charge corrections, 11 runs: 2 to 3 s each on 4 vCPUs, summing to 26 s.", "Its runs, timed or not, include those on the perfect crystal, and the semilocal search for the defect's structures."]}}